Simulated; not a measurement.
{"fragment": "SiF3", "formula": "SiF3", "covered_by": "Cl*, 8 in the cell, or 5.2 a nm²", "face": "NbSi₂(10-12)", "about": "Part of a network of reactions for the thermal atomic layer deposition of NbSi2 on itself. The slab was cut from the crystal at rev-vdW-DF2's lattice (a = 4.810, c = 6.607 Å), and is 7.6 Å thick, with its lowest 52% of atoms held and Si outermost. In rev-vdW-DF2 it had the lowest surface energy, by only 1 to 3%, of 24 endings of 6 low-index faces that aren't polar, each in its smallest cell, at chemical potentials midway between those of the film's equilibria with its two neighbouring solids. In rev-vdW-DF2's tests of this slab with Cl, CO and an adatom, a finer k-mesh than the energies' moved an energy of adsorption by up to 0.006 eV (0.5%), a wider cell (where the site was the same) by 0.01 eV (1.0%), and more held layers by 0.03 eV (2.5%), where the percentages are of those energies' mean size.", "method": "Plane-wave PAW DFT in our DFT code. rev-vdW-DF2 made the structures and vibrations, from starts that learned potentials proposed, and r²SCAN+rVV10, optB88-vdW and RPBE are single points on those structures. optB88-vdW is close kin to rev-vdW-DF2, so their agreement shows little. RPBE has no dispersion, so it binds large fragments too weakly, to the slab and to each other. A star marks what is adsorbed. Energies are electronic, with no zero-point energy unless they say so. PET-MAD ran with D3 dispersion. The slab is Nb27Si60, with its lowest 45 atoms held, in a cell of 1.53 nm² by 25 Å, with a dipole correction. Its k-mesh is 2×2 shifted for structures and 3×3 shifted for energies, which are extrapolated from a Gaussian smearing of 0.2 eV. Each energy had a search for lower electronic states. rev-vdW-DF2's also tested for a magnet, and the other methods have spin only where it found one. In a bond or a structure the slab's atoms are marked (s) and the layer's (l), and z is from the slab's highest atom under the layer alone. Atoms count as bonded within 1.22 times the sum of their covalent radii plus 0.1 Å, and hollows of different stacking aren't told apart. Wavenumbers are with the slab held still, so by the reduced mass the stretch of a bond to one of its atoms is too low, by up to about half where that atom is much the lighter. The layer is held still too, so the stretch of a heavy atom's bond to one of its light atoms can be several times too low. The layer's copies are spectators, and whatever the equation names is added to them. Every structure has that same count, which stay whole on the slab but are arranged anew, and its energy is taken against the layer alone, as its own search arranged it, which needn't be the lowest way. What is added can squeeze the spectators into the rest of a small cell, which can cost more than on a wide face at this coverage. Only a metal atom that is added, bare or in a complex, may bond to spectators, and not if one of its ligands is their like. Any other bond to one counts as another species, and so as another step. Whether such a layer would form, or last at a process's temperature, isn't tested here.", "the_layer_alone_in_rev-vdW-DF2": {"copies_by_their_bonds": {"Cl to 1 Nb and 1 Si": 6, "Cl to 1 Si": 2}}, "known_errors": ["Against 9 binding energies of H, O and small molecules on Ru, Rh and Ir, derived from measurements, the mean absolute error was 0.33 eV (29% of the mean size) in rev-vdW-DF2, 0.49 (43%) in r²SCAN+rVV10, 0.33 (29%) in optB88-vdW and 0.29 (25%) in RPBE. In rev-vdW-DF2, all of them were too strong. RPBE's error is mostly that of NH₃ and two alkanes, which it binds too weakly or not at all. In rev-vdW-DF2, 7 differences between them of over 0.2 eV (0.61 on average) were 25% off, and 100% had the right sign. So rev-vdW-DF2 missed our pass mark (0.2 eV and 25%, with differences under 50% off and 85% right in sign). Trends between faces are barely tested. No measured case had a halogen, a precursor or a large ligand, or was on Mo or a compound.", "That check is of clean faces. Among spectators only two values were checked, water's binding among O on Ru and CO's barrier to burning among O on Rh (with 0.44 of a layer, against the measured 0.5), and the mean absolute error was 0.18 eV (20% of the mean size) in rev-vdW-DF2, 0.33 (37%) in r²SCAN+rVV10, 0.18 (21%) in optB88-vdW and 0.27 (30%) in RPBE. These are too few for a pass.", "A lower arrangement may exist. A fragment that is no step's reactant has seldom had such a start.", "Of 161 random states and tops on covered faces, a search twice as long from another seed found one lower by over 0.1 eV for 29 (18%), by 1.12 eV at most, and only a higher one for 25. It found one for 1 of the 2 that had none.", "In 14 random cases with no spin in the narrower cells, VASP's r²SCAN+rVV10 gave the saddles' heights over their two ends within 0.008 eV of this program's on average (1.0% of their mean size), and 0.04 eV at worst."], "search": "The learned potential PET-MAD relaxed 118 starts, and then 64 changes to the lowest. Some were set aside, as a spectator rose out of contact with the slab (7 starts); it broke up (3 starts); it bonded to a spectator (2 starts). Another learned potential relaxed the lowest again. DFT relaxed 5 of the proposed structures.", "reaction": "3 HF(g) + SiH4(g) → SiF3* + 3.5 H2(g)", "its_energy_eV": {"covered": {"rev-vdW-DF2": -4.29, "r²SCAN+rVV10": -4.56, "optB88-vdW": -4.53, "RPBE": -3.5, "range": "1.06 eV, 25% of their mean size (0.27 eV without RPBE)", "signs": "agree"}, "clean": {"rev-vdW-DF2": -4.42, "r²SCAN+rVV10": -4.67, "optB88-vdW": -4.58, "RPBE": -3.57}}, "rise_from_the_clean_face_eV": {"rev-vdW-DF2": 0.13, "r²SCAN+rVV10": 0.1, "optB88-vdW": 0.05, "RPBE": 0.08, "range": "0.08 eV, of values near zero (0.08 eV without RPBE)", "signs": "agree"}, "in_rev-vdW-DF2": {"bonded": "Si to 1 Si", "bonded_on_the_clean_face": "Si to 1 Nb", "bonds_to_the_slab_Å": {"Si2–Si(s)": [2.35]}, "own_bonds_Å": {"F1–Si2": 1.6, "Si2–F3": 1.6, "Si2–F4": 1.6}, "bader_charge_e": -0.28, "bader_charges_e": {"F1": -0.85, "Si2": 2.27, "F3": -0.85, "F4": -0.85}, "work_function_eV": {"the_layer_alone": 5.1, "with_it": 5.44}, "wavenumbers_cm-1": "26 36 41 141 144 155 293 295 428 782 885 899", "to_the_nearest_spectators_Å": ["F1–Cl(l) 3.39", "F1–Cl(l) 3.45", "F4–Cl(l) 3.58"], "structure_Å": "F1 0.00 0.00 2.42; Si2 -1.13 1.12 2.22; F3 -0.68 2.38 3.09; F4 -2.46 0.53 2.90; Si(s) -1.49 1.70 -0.02; Cl(l) 3.05 0.43 1.02; Cl(l) -0.17 -3.14 1.02; Cl(l) -4.42 -2.34 2.03"}, "run_times": ["a search for a fragment's layers with the learned potential PET-MAD (107 atoms): 3,596 s on 16 vCPUs (AMD EPYC).", "anneals by molecular dynamics, and relaxations with a learned potential, and not DFT (95 atoms): 55 s on one shared H100.", "relaxations with a learned potential, and not DFT, 2 runs (95 to 99 atoms): 1 to 2 s each on one shared H100.", "rev-vdW-DF2 relaxation of a slab in our DFT code, 10 runs (95 to 99 atoms): 61 to 383 s each on 16 vCPUs (AMD EPYC, Intel Xeon).", "rev-vdW-DF2 single point on a slab in our DFT code, with a search for lower electronic states, 4 runs (95 to 99 atoms): 81 to 349 s each on 16 vCPUs (AMD EPYC, Intel Xeon).", "a search for a fragment's poses with the learned potential PET-MAD (91 atoms): 192 s on 16 vCPUs (AMD EPYC).", "a search for a fragment's poses among spectators with the learned potential PET-MAD (99 atoms): 451 s on 16 vCPUs (AMD EPYC).", "r²SCAN+rVV10 single point on a slab in our DFT code, with a search for lower electronic states, 2 runs (95 to 99 atoms): 136 to 158 s each on 16 vCPUs (AMD EPYC).", "optB88-vdW single point on a slab in our DFT code, with a search for lower electronic states, 2 runs (95 to 99 atoms): 50 to 60 s each on 16 vCPUs (AMD EPYC).", "RPBE single point on a slab in our DFT code, with a search for lower electronic states, 2 runs (95 to 99 atoms): 38 to 45 s each on 16 vCPUs (AMD EPYC, Intel Xeon).", "rev-vdW-DF2 force constants of an adsorbate by finite differences in our DFT code (99 atoms): 504 s on 16 vCPUs (AMD EPYC)."]}